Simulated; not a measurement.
{"formula": "BaSi2P2", "space_group": "P4_2mc", "property": "point defect", "of": {"defect": "Ge on P's site"}, "method": {"name": "r²SCAN supercell at one k-point, searched from several starting structures in PBEsol, corrected for its size, and set against HSE06's band edges", "program": "VASP 6.6.1, with our DFT code for the band edges and the permittivity, and pydefect 0.10.1 for the correction", "known_error": "Twenty-four acceptors' levels were 0.26 eV from measured ones on average, and mostly too deep; formation energies were 0.5 eV off for Schottky and Frenkel pairs, nearly all in halides, and a like calculation of neutral oxygen vacancies was 0.8 eV off."}, "notes": ["Charges from +1 to −1 were calculated, in a supercell of 60 atoms whose images lie 10.6 Å apart. There, at one mean-value k-point, away from Γ, VASP relaxed nine defect structures with PBEsol, and then, with r²SCAN, the best at each charge that the defect held. A relaxation stops, often at its first step in the second functional, once it is predicted to gain under 4 meV more in the first or 8 meV in the second, and that gain is counted. One that runs out of steps may have up to 50 meV left. The size correction (after Kumagai and Oba) uses a static permittivity of 14.7 to 16.7 by axis.", "Only the nearest neighbours are listed, so longer bonds may be left out."], "structure": {"cell": {"a": 7.509, "c": 8.347}, "sites": [["Ba", "2a", 0, 0, 0], ["Ba", "2c", 0, 0.5, 0.0302], ["Si", "4e", 0.1671, 0.5, 0.6136], ["Si", "4e", 0.3347, 0.5, 0.3704], ["P", "8f", 0.2382, 0.257, 0.7578]], "relaxed_in": "r²SCAN", "starting_structure": "a guess, made by putting other elements into another crystal's structure, and relaxing or resizing it with learned potentials"}, "values": {"host_band_gap_eV": 1.34, "stable_charges": [0, -1], "transition_levels": [{"charges": "0/-1", "above_valence_band_eV": 0.61, "below_conduction_band_eV": 0.73}], "formation_energy_with_fermi_level_at_valence_band_top_eV": {"+1": 1.3, "0": 1.16, "-1": 1.77}, "formation_energy_with_fermi_level_in_mid_gap_eV": 1.1, "growth_for_these_energies": {"favours_the_defect": "most", "chemical_potentials_from_elements_at_0_K_eV": {"Ge": 0.0, "P": -0.77}, "in_equilibrium_with": ["elemental Ge", "elemental Si", "solid Ba₃Si₂P₄ (structure by analogy)"]}, "unpaired_electrons": {"0": 1, "-1": 0}, "capture_of_a_carrier": {"charge_before": 0, "captures": "electron", "zero_phonon_line_eV": 0.73, "relaxation_energy_eV": 0.2, "mean_phonon_energy_meV": 27, "huang_rhys_factor": 7.5, "classical_barrier_to_nonradiative_capture_eV": 0.35, "emission_peak_if_radiative_eV": 0.53, "emission_width_at_300_K_eV": 0.25}}, "ground_state": {"method": "r²SCAN", "program": "our DFT code", "energy_above_hull_meV_per_atom": 0, "magnetic_order": "none"}, "notes_on_the_results": {"notes": ["Aligned by the mean electrostatic potential, HSE06's valence-band top lies 0.26 eV below r²SCAN's, and its conduction-band bottom 0.20 eV above r²SCAN's, whose gap is 0.87 eV with the supercell's settings. Unless it is said below, a deep level stays put while those edges move, so its depth changes by that edge's shift.", "No positive state was found to be stable in the gap (though the crossing (+1/0) lies only 0.13 eV inside the valence band).", "At a charge of −1, it has 2 Si at 2.36 Å, where P had 2 Si at 2.25 Å. At a charge of 0, with one unpaired electron and 55% of the atoms' spin on one Ge, it has 2 Si at 2.39 Å, where P had 2 Si at 2.25 Å.", "At a charge of 0 the defect can capture an electron from the conduction-band bottom, which frees 0.73 eV. The atoms then move, by 2.7 amu^½ Å in mass-weighted distance, and give 0.20 eV to phonons, so the emission peaks at 0.53 eV. Of that relaxation, 0.07 eV is the correction for the cell's size, mostly for the ions' polarisation beyond it. The motion and its forces are only those within the cell. By the forces that set off that motion, the phonons' mean energy is 27 meV, and so the Huang–Rhys factor is 7.5. That makes the band 0.17 eV wide at half its height in the cold, and 0.25 eV at 300 K. The two states' parabolas cross 0.35 eV up, which is the classical barrier to capture without light. Any error in HSE06's gap passes into these energies. Stiff modes rule the phonons' mean energy, so the Huang–Rhys factor is a lower bound. In our tests in GaN, this method's emission peaks were 0.15 to 0.9 eV too low.", "The remaining notes are on the crystal's structure and ground state.", "At its size, the gap in r²SCAN is typically 20 to 40% too narrow, by our tests, and can be under half the real one."]}, "run_times": {"this_property": ["Our DFT code, r²SCAN single point (20 atoms, 3×3×3 k-mesh): 17 s on 4 vCPUs (Intel Xeon).", "Our DFT code, HSE06 single point with band energies (20 atoms, 32 k-points, bands at 2 k-points): 4.5 min on 16 vCPUs (Intel Xeon).", "Our DFT code, r²SCAN single point with band energies (20 atoms, 54 k-points, bands at 4 k-points): 25 s on 4 vCPUs (Intel Xeon).", "Our DFT code, r²SCAN DFPT Γ-point phonons, permittivity and Born charges with their ground state (20 atoms, 48 k-points, further k-points of its own for the field's response): 1.7 min on 16 vCPUs (AMD EPYC).", "pydefect, finite-size charge corrections, 41 runs: 2 to 4 s each on 4 vCPUs, summing to 1.7 min.", "Its runs, timed or not, include those on the perfect crystal, and any on an element, but not those behind its hull of competing phases."]}}